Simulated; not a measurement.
{"formula": "SrScZn2Ga2", "space_group": "P-3m1", "property": "plasma frequency and Fermi velocity", "method": {"name": "r²SCAN", "program": "The DFT code and BoltzTraP2 26.3.1", "known_error": "In our tests on 28 metals, its plasma frequencies missed the measured ones by 13% in the median and were mostly too high, most of all in the magnets Fe and FeSn, at 1.7 and 2.6 times the measured."}, "notes": ["BoltzTraP2 interpolated the bands from 493 irreducible k-points. The sums over the Fermi surface are at 300 K, without spin–orbit coupling. The plasma frequency is Drude's, unscreened. All electrons are taken to have one mean free path λ, which isn't calculated. Correlations that make electrons heavier are left out."], "structure": {"cell": {"a": 4.367, "c": 7.582}, "sites": [["Sr", "1a", 0, 0, 0], ["Sc", "1b", 0, 0, 0.5], ["Zn", "2d", "1/3", "2/3", 0.3131], ["Ga", "2d", "1/3", "2/3", 0.6973]], "relaxed_in": "r²SCAN", "starting_structure": "a calculated one from the Alexandria database"}, "values": {"plasma_frequency_eV": 3.87, "rms_fermi_velocity_1e5_m_per_s": 5.64, "resistivity_times_mean_free_path_1e-16_ohm_m2": 19.7, "lowest_plasma_frequency_eV": 3.12, "highest_plasma_frequency_eV": 4.19, "resistivity_times_mean_free_path_along_best_axis_1e-16_ohm_m2": 17.0, "resistivity_times_mean_free_path_along_worst_axis_1e-16_ohm_m2": 28.8}, "ground_state": {"method": "r²SCAN", "program": "dft", "energy_above_hull_meV_per_atom": 0, "magnetic_order": "none"}, "notes_on_the_results": {"notes": ["The plasma frequency is 4.19 eV in the ab plane and 3.12 along c, with a root mean square of 3.87. On their own k-mesh, these sums have 0.38 states per eV and atom at the Fermi level.", "The resistivity times λ is 17.0 × 10⁻¹⁶ Ω m² in the ab plane and 28.8 along c, with a harmonic mean of 19.7."]}, "run_times": {"this_property": ["r²SCAN single point with band energies, 2 runs (6 atoms, 450 k-points): 12 s (bands at 76 k-points) and 21 s (bands at 202 k-points) on 4 vCPUs (AMD EPYC).", "r²SCAN single point with band energies, 3 runs (6 atoms, 450 k-points): from 8 s (bands at 493 k-points) to 10 s (bands at 320 k-points) on 16 vCPUs (AMD EPYC), summing to 27 s.", "BoltzTraP2, band interpolation and Boltzmann transport, 3 runs (6 atoms, 4 bands): from 5 s (76 irreducible k-points) to 7 s (493 irreducible k-points) on 4 vCPUs (AMD EPYC), summing to 18 s.", "Together these used 11 vCPU-minutes."]}}